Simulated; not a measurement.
{"formula": "CsHg5Cl11", "space_group": "C2/m", "property": "lattice thermal conductivity", "of": {"temperature_K": 600}, "method": {"name": "the phonons' Boltzmann equation with three-phonon, four-phonon and isotope scattering, and wave-like tunnelling between branches, on forces from r²SCAN+rVV10", "program": "The DFT code, phono3py 4.13 and FourPhonon 1.3, with our own scripts for the force constants", "known_error": "In our tests near 300 K, some in PBEsol, crystals that were too anharmonic for this method or had imaginary modes came out at 0.3 to 4 times the measured value."}, "notes": ["An element's sites are numbered in the order in which the structure lists them.", "Wavevectors q are in the reciprocal axes of the conventional cell.", "The values leave out spin–orbit coupling.", "The remaining notes are on the crystal's structure and ground state.", "The gap of a halide in r²SCAN+rVV10 is typically 25 to 35% too narrow, by our tests."], "caution": "Some of these results are doubtful; see the notes after them.", "structure": {"cell": {"a": 11.666, "b": 13.979, "c": 6.624, "beta": 119.34}, "sites": [["Cs", "2a", 0, 0, 0], ["Hg", "2b", 0, 0.5, 0], ["Hg", "8j", 0.186, 0.1706, 0.6863], ["Cl", "2c", 0, 0, 0.5], ["Cl", "4i", 0.3476, 0, 0.6072], ["Cl", "8j", 0.0768, 0.2247, 0.3022], ["Cl", "8j", 0.204, 0.3757, 0.9256]], "relaxed_in": "r²SCAN+rVV10", "starting_structure": "a measured one from the Crystallography Open Database"}, "values": {"conductivity_W_per_m_K": null}, "ground_state": {"method": "r²SCAN+rVV10", "program": "dft", "energy_above_hull_meV_per_atom": 0, "magnetic_order": "none"}, "notes_on_the_results": {"notes": ["The conductivity isn't settled, since in displacements as large as thermal motion's at 600 K the cubic forces are 31.6% of the harmonic ones, and we trust force constants of the lattice at rest only up to 30%. The fitted force constants give no imaginary phonon.", "Its phonons' widths are on average 34.2% of their frequencies, counting none as over 100%, where we trust this perturbation theory only up to 8%. Without four-phonon scattering, whose calculated rates are unsure once they are so high, the mean width would be 13.9%. Much of the heat would pass by tunnelling between modes, which this method overestimates in a crystal of weakly bound layers, chains or molecules. The solution itself came to 0.25 W/(m K), as a mean over directions. That and the figures below may be far off, and count as no values. In our tests, crystals that were too anharmonic mostly came out at 0.4 to 0.9 times their measured conductivities, but CuI at 4 times. The force constants were fitted to the forces in 82 randomly displaced supercells, with Born charges found by perturbation theory with r²SCAN.", "By direction, the solution came to 0.18 W/(m K) along a, 0.21 along b and 0.30 along c, and its principal values are 0.18, 0.21 and 0.37. The lowest lies 8° from a. The lowest isn't settled, since much of it is tunnelling between modes, which this method overestimates across weakly bound layers or chains.", "The heat capacity is 1.48 MJ/(m³ K). In displacements as large as classical thermal motion's, the cubic forces are 32% of the harmonic ones. The strongest bonds set that figure, which says little of a loosely held atom. Over all the modes, most of which carry little heat, the phonons' widths are on average 34.2% of their frequencies, and would be 13.9% without four-phonon scattering. Four-phonon collisions make 46% of the scattering of those that carry the heat.", "Half of the heat is carried by phonons below 16 cm⁻¹, and nine tenths below 112, in a spectrum that reaches 356 and whose widest gap runs from 176 to 279. Half is carried by free paths of over 2.6 nm, in modes that hold 0.51% of the heat capacity. Half is carried by phonons that are faster than 1.1 km/s, and half by those that live longer than 2.1 ps. These medians follow whichever modes still carry the heat, so more scattering can raise them.", "By frequency, in steps of 20 cm⁻¹ from zero, the shares of the heat are 62, 15, 5, 4, 3, 3, 4 and 3%, with 2% above 160. By branch, counted from the lowest at each wavevector, the first 6 carry 22, 30, 18, 1, 1 and 1%, and the other 45 together 27%.", "These are the 8 modes with the largest shares of the heat on this mesh of 450 wavevectors, each with its number of equivalent wavevectors, its frequency, speed and lifetime, and their joint share: branch 2 at q = (0, 0, 1/9), ×2, 8 cm⁻¹, 1.4 km/s, 16 ps, 3.9%; branch 2 at q = (0, 1/5, 1/9), ×4, 12 cm⁻¹, 1.4 km/s, 6.8 ps, 2.9%; branch 3 at q = (0, 0, 1/9), ×2, 15 cm⁻¹, 2.2 km/s, 4.6 ps, 2.8%; branch 3 at q = (0, 1/5, 0), ×2, 10 cm⁻¹, 2.1 km/s, 6.4 ps, 2.7%; branch 3 at q = (1/5, 0, 0), ×2, 15 cm⁻¹, 2.2 km/s, 4.1 ps, 2.6%; branch 3 at q = (1/5, 0, −1/9), ×2, 14 cm⁻¹, 1.9 km/s, 5.2 ps, 2.6%; branch 2 at q = (1/5, 1/5, −1/9), ×4, 11 cm⁻¹, 1.4 km/s, 6.7 ps, 2.6%; branch 3 at q = (0, 1/5, 1/9), ×4, 16 cm⁻¹, 1.9 km/s, 2.6 ps, 2.0%. The modes nearest Γ also stand for the longer waves that the mesh misses, so their shares, and those of the lowest frequencies, depend on the mesh. The four-phonon rates are sampled at random, so the lifetime and share of a mode that is scattered mostly that way can be far off.", "It would be 27% higher without four-phonon scattering, the same with one isotope of each element, and the same by relaxation times. Tunnelling between modes gives 76% of it, or 0.19 W/(m K), which is left out of the shares of the heat above. Our own correction for the longest sound waves, which phono3py's mesh samples poorly, gives 4% of the conductivity. In grains of 100 nm, whose walls scatter every phonon, it is 0.25 W/(m K), or 100% as much. That includes 0.19 W/(m K) of tunnelling, which was calculated again with the walls' scattering added to the modes' widths. Of the heat in those grains, tunnelling aside, half is carried below 17 cm⁻¹ and nine tenths below 116, and the lowest three branches carry 68%. Tunnelling isn't calculated again for the mean values without four-phonon scattering and with one isotope of each element, but is held at 0.19 W/(m K).", "By the fitted force constants, the lowest optical mode at Γ is 23 cm⁻¹, with 84% of its kinetic energy on Hg (74% on Hg2) and 11% on Cs; and the lowest mode of the waves that double the cell, at q = (1/2, 1/2, 0), is 17 cm⁻¹, with 70% of its kinetic energy on Hg (70% on Hg2), 19% on Cs and 11% on Cl. Under 40 cm⁻¹ the fit can be off by tens of cm⁻¹, and can hide a weak instability. A mode can be low because its atoms are heavy, so these shares needn't show which atom is held most loosely.", "At 600 K its phonons are strongly damped. Heat then also shifts their frequencies, which is left out, and can change the value by a third or more.", "A separate calculation of its harmonic spectrum, by frozen waves, found no imaginary mode at its own wavevectors."]}, "run_times": {"this_property": ["Drawing of randomly displaced supercells: 2 s on 4 vCPUs (Intel Xeon).", "r²SCAN+rVV10 single point, 82 runs: from 6 s (68 atoms, 2 k-points) to 23 s (85 atoms, 4 k-points) on 16 vCPUs (AMD EPYC), summing to 18 min.", "r²SCAN+rVV10 single point, 4 runs (51 atoms, 2 k-points): 17 to 26 s each on 4 vCPUs (AMD EPYC), summing to 83 s.", "r²SCAN DFPT permittivity and Born charges with their ground state (17 atoms, 24 k-points, further k-points of its own for the field's response): 38 s on 16 vCPUs (AMD EPYC).", "phono3py and FourPhonon, phonon Boltzmann transport with three-phonon scattering and randomly sampled four-phonon processes, after a fit of force constants to given forces (17 atoms, 450 three-phonon q-points): 7.5 min on 16 vCPUs (AMD EPYC).", "Together these used 7.1 vCPU-hours."]}}